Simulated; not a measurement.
{"property": "core-level binding energies and their shifts (XPS)", "surface": "hydroxylated monoclinic HfO₂(-111), with 2.3 terminal OH and 2.3 bridging OH per nm²", "species": "Ta(NMe2)5 (pentakis(dimethylamido)tantalum), after a reaction on the surface. It has become C10H31N5Ta (with H from the slab, bonded to the surface's Hf and O). Within the slab 1 O–H bond opened.", "structure_from": "r²SCAN+rVV10 in our DFT code relaxed it, after a search with a learned potential. That search was for the whole adsorbate and met this product on the way, so other products may lie lower, and the barrier to it wasn't calculated. In that functional it lies at -2.34 eV from the clean slab and the free adsorbate.", "series": ["Core levels of the products of the adsorption of compounds of Ta on hydroxylated monoclinic HfO₂(-111), with 2.3 terminal OH and 2.3 bridging OH per nm², changing the ligands", "Core levels of the products of the adsorption of Ta(NMe2)5 on hydroxylated crystalline oxides, changing the oxide", "Core levels of the products of the adsorption of Ta(NMe2)5 on hydroxylated HfO₂, changing its form and face", "Core levels of the products of the adsorption of Ta(NMe2)5 on the metals, nitrides and oxides that meet in selective deposition, changing the surface", "Core levels of the products of the adsorption of Ta(NMe2)5 on monoclinic HfO₂(-111), changing how the surface is ended"], "slab": "The slab was cut from the bulk crystal, with 3 trilayers, of which the lowest is held. Water was split on it, at places that were sought with the learned potential PET-MAD and ranked in r²SCAN+rVV10. Its back has the same ending, which is held too. Here its cell has 42 H, 78 O, 36 Hf, Ta, 10 C and 5 N in all, on 1.31 nm², which makes 0.76 of the added species per nm². A terminal OH can lean over to bridge two Hf at almost no change of energy, so an adsorbate can move it. On the like face of ZrO₂ every OH is bridging.", "definition": "A binding energy is the energy that takes one electron out of that atom's core shell, with the other electrons relaxed and the nuclei held, as in the main line of an X-ray photoelectron spectrum (XPS). It counts from the clean face's vacuum level, with the substrate's own lines held where they are on the clean face, as spectra are aligned in practice. A measured spectrum counts from the sample's Fermi level, and so lies several eV lower, so it's the distances between the lines here, the substrate's included, that compare with one. A shift is this line less the other, so that a positive one is a higher binding energy. Its initial-state part is the change in the depth of the shell's Kohn–Sham level without a hole, and its final-state part is the rest, which is negative where the hole is better screened. Satellites, multiplets and vibrations are left out.", "method": "Plane-wave PAW DFT in VASP 6.6.1, in r²SCAN, HSE06 and PBEsol, all on that one structure, with a cutoff of 450 eV, real-space projectors, Gaussian smearing of 0.05 eV, the Γ point, and the Coulomb kernel cut off across the vacuum. The PAW files are H, O, Hf_sv_GW, Ta_pv, C and N_GW. Each energy is the difference of two self-consistent total energies, with and without the hole (ΔSCF). The hole is spherical and has no spin, and the rest of the core is frozen. The runs have no spin. The electron leaves the slab. Our own classical correction turns the thin slab, with a hole in every cell, into a thick solid with one hole. It treats the hole as a charge in a layered dielectric (after Komsa and Pasquarello, Phys. Rev. Lett. 110, 095505, 2013), whose permittivity is the slab's own answer to a field in r²SCAN. With a hole the bands' fillings are held, with few or no empty bands, so VASP's warnings of too few bands and of their order are expected. The energy is minimised until a step gains under 3 meV, or for at most 16 steps (twice, if those still gain over 30), in PBEsol from the ground state's orbitals, and then in each other functional from the last one's. That aims at the state which grows out of the ground state, though where the hole pulls an empty level down, electrons can drift into it. Charges are Bader's, from critic2, and count the hole's own. They're only a rough guide to a shift, since a hole makes its atom's basin swell, and the border between two atoms of one element moves easily. So a species' gain of Bader electrons overstates what the hole draws from the slab, most of all where its atom is bonded to the surface. A bond here is a distance within about 0.4 Å of the sum of two covalent radii.", "scale": "The calculation gives only differences, so each functional is made to match one measured line of each element, which no shift depends on: Ta 4f7/2 at 21.6 eV from the Fermi level in tantalum (as given by the X-Ray Data Booklet), with HSE06 made to match r²SCAN on TaCl5 gas instead; N 1s at 405.52 eV in NH3 gas (as given by Jana and Herbert, 2023); C 1s at 290.84 eV in CH4 gas (as given by Wang and Chong, 2025); O 1s at 539.9 eV in H2O gas (as given by Ozaki et al., 2016); Hf 4f7/2 at 14.2 eV from the Fermi level in hafnium (as given by the X-Ray Data Booklet), with HSE06 made to match r²SCAN on HfCl4 gas instead. ", "known_errors": "Our lab check was on OH, water and small molecules on oxides, half of them on TiO₂. r²SCAN missed 14 measured shifts between two lines of one element in one sample by 0.30 eV on average, or 11% of their mean size (HSE06 by 0.31 eV and PBEsol by 0.29 eV), and by 1.1 at most, and had the right sign in 14 of the 14 of 0.2 eV or more. It missed 4 distances between lines of unlike elements by 0.34 eV on average, or 0.16% (HSE06 by 0.26 eV and PBEsol by 0.53 eV), and by 0.5 at most. That met our own marks. It had no case like this one, with such a species on this sort of substrate, so these values' errors may be larger. A transition metal's own line in a compound is less sure: r²SCAN missed 6 measured shifts of Ti, Cr, Fe and Co between gases by 0.45 eV on average, or 18% (HSE06 by 0.30 eV). The scale of Ta and Hf is set in a metallic crystal, and carries over to other materials less well. On such scales r²SCAN's binding energies of gases were off from measurements by -0.1 to +0.1 eV for Sn, -1.2 to -0.3 eV for Ti, -1.1 to -0.3 eV for Cr, +0.3 to +0.4 eV for Fe and +0.2 to +0.9 eV for Co (at most 0.3%), and no other element was tested. A distance between such a line and another element's has that error too, and shifts between like compounds should be surer. On the molecules by which we chose the PAW files, r²SCAN's shifts differed on average from those of all-electron PySCF, whose whole core relaxes, by 0.19 eV for Ta (6%; 3 molecules; 0.07 eV in the final-state part alone), 0.04 eV for N (1%; 8 molecules; 0.02 eV in the final-state part alone), 0.05 eV for C (1%; 10 molecules; 0.03 eV in the final-state part alone), 0.03 eV for O (2%; 8 molecules; 0.05 eV in the final-state part alone) and 0.04 eV for Hf (2%; 3 molecules; 0.25 eV in the final-state part alone). In tests on a few insulators and semiconductors, a line moved by 0.03 eV on average and 0.16 at most with the holes twice as far apart, at the same coverage (21 holes, in PBEsol); by 0.03 eV on average and 0.10 at most with a thicker slab (9 holes, in PBEsol); by 0.01 eV on average and 0.08 at most with a finer k-mesh (15 holes, in PBEsol); by 0.03 eV on average and 0.13 at most with a cutoff of 600 eV and exact projectors (9 holes, in r²SCAN). Between our thin slabs of one compound, the distance of the substrate's own lines from each other varies by up to about 0.4 eV (0.7 in SrTiO₃). No shift of a surface species from a free molecule was checked against measurements, and such a one also has the error of the face's vacuum level. The lines are for this coverage, and include the field of the species in the other cells. In three PBEsol tests outside metals, a quarter of the coverage moved a line by 0.14 to 0.37 eV, or 14 to 27% of the species' change to the vacuum level. A line also depends on its structure: bonds 0.02 Å shorter moved one molecule's Hf 4f by 0.22 eV.", "substrate": {"about": "Its own lines are of a hole on one atom near the clean slab's middle, which is only 5 Å under its outermost atoms, moved by their initial-state shifts to the mean of that element's atoms there.", "binding_energy_eV": {"Hf 4f7/2": {"r²SCAN": 21.33, "HSE06": 21.31, "PBEsol": 20.97}, "O 1s": {"r²SCAN": 535.2, "HSE06": 535.2, "PBEsol": 535.35}}, "standard_deviation_of_those_atoms'_levels_in_r²SCAN_eV": {"Hf": 0.05, "O": 0.21}, "electronic_permittivity_in_the_slab's_middle_in_r²SCAN": 4.5, "change_of_the_vacuum_level_from_the_clean_face's_in_r²SCAN_eV": -0.54}, "lines": [{"line": "Ta 4f7/2", "atom": "Ta1", "which_is": "Ta in C10H31N5Ta, bonded to 5 N, and to O of the surface", "atoms_like_it_with_itself": 1, "bond_lengths_ang": {"N": [2.01, 2.05, 2.06, 2.15, 2.51], "surface O": [1.93]}, "height_over_the_clean_face's_outermost_heavy_atom_ang": 2.0, "binding_energy_eV": {"r²SCAN": 29.54, "HSE06": 29.53, "PBEsol": 28.99}, "shifts": [{"from": "free Ta(NMe2)5's Ta bonded to 5 N", "eV": {"r²SCAN": 0.17, "HSE06": 0.19, "PBEsol": 0.09}, "initial-state_part_in_r²SCAN_eV": 1.03, "final-state_part_in_r²SCAN_eV": -0.86}], "in_r²SCAN": {"bader_charge_without_and_with_the_hole_e": [2.68, 2.41], "species'_gain_of_bader_electrons_with_the_hole": 0.27, "correction_for_the_hole's_images_already_included_eV": 2.95}}, {"line": "N 1s", "atom": "N2", "which_is": "N in C10H31N5Ta, bonded to H, 2 C and Ta", "atoms_like_it_with_itself": 1, "bond_lengths_ang": {"H": [1.02], "C": [1.47, 1.47], "Ta": [2.51]}, "hydrogen_bonds": ["donated to O, 2.28 Å from the H"], "height_over_the_clean_face's_outermost_heavy_atom_ang": 1.4, "binding_energy_eV": {"r²SCAN": 404.62, "HSE06": 404.68, "PBEsol": 404.61}, "shifts": [{"from": "free Ta(NMe2)5's N bonded to 2 C and Ta (the mean of 5 such atoms, at 402.88 eV in r²SCAN, which lie from 402.74 to 403.32)", "eV": {"r²SCAN": 1.74, "HSE06": 1.74, "PBEsol": 1.56}, "initial-state_part_in_r²SCAN_eV": 2.03, "final-state_part_in_r²SCAN_eV": -0.29}], "in_r²SCAN": {"bader_charge_without_and_with_the_hole_e": [-1.19, -1.2], "species'_gain_of_bader_electrons_with_the_hole": 0.09, "correction_for_the_hole's_images_already_included_eV": 2.85}}, {"line": "C 1s", "atom": "C3", "which_is": "C in C10H31N5Ta, bonded to 3 H and N", "atoms_like_it_with_itself": 10, "bond_lengths_ang": {"H": [1.1, 1.1, 1.1], "N": [1.45]}, "height_over_the_clean_face's_outermost_heavy_atom_ang": 1.4, "binding_energy_eV": {"r²SCAN": 290.03, "HSE06": 290.06, "PBEsol": 289.95}, "shifts": [{"from": "free Ta(NMe2)5's C bonded to 3 H and N", "eV": {"r²SCAN": -0.64, "HSE06": -0.63, "PBEsol": -0.69}, "initial-state_part_in_r²SCAN_eV": 0.56, "final-state_part_in_r²SCAN_eV": -1.2}], "in_r²SCAN": {"bader_charge_without_and_with_the_hole_e": [0.36, -0.78], "species'_gain_of_bader_electrons_with_the_hole": 0.1, "range_of_the_like_atoms'_initial-state_shifts_from_this_one_eV": [-0.24, 0.48], "correction_for_the_hole's_images_already_included_eV": 2.86}}, {"line": "N 1s", "atom": "N4", "which_is": "N in C10H31N5Ta, bonded to 2 C and Ta", "atoms_like_it_with_itself": 4, "bond_lengths_ang": {"C": [1.45, 1.45], "Ta": [2.06]}, "height_over_the_clean_face's_outermost_heavy_atom_ang": 2.4, "binding_energy_eV": {"r²SCAN": 402.31, "HSE06": 402.34, "PBEsol": 402.45}, "shifts": [{"from": "free Ta(NMe2)5's N bonded to 2 C and Ta (the mean of 5 such atoms, at 402.88 eV in r²SCAN, which lie from 402.74 to 403.32)", "eV": {"r²SCAN": -0.58, "HSE06": -0.6, "PBEsol": -0.61}, "initial-state_part_in_r²SCAN_eV": 0.4, "final-state_part_in_r²SCAN_eV": -0.98}], "in_r²SCAN": {"bader_charge_without_and_with_the_hole_e": [-1.23, -1.18], "species'_gain_of_bader_electrons_with_the_hole": 0.14, "range_of_the_like_atoms'_initial-state_shifts_from_this_one_eV": [-0.01, 0.33], "correction_for_the_hole's_images_already_included_eV": 2.95}}, {"line": "O 1s", "atom": "O5", "which_is": "surface O bonded to Hf, and to Ta of the species", "atoms_like_it_with_itself": 1, "bond_lengths_ang": {"Hf": [2.0], "species Ta": [1.93]}, "height_over_the_clean_face's_outermost_heavy_atom_ang": 0.1, "binding_energy_eV": {"r²SCAN": 534.42, "HSE06": 534.37, "PBEsol": 534.54}, "shifts": [{"from": "the substrate's own line", "eV": {"r²SCAN": -0.79, "HSE06": -0.83, "PBEsol": -0.81}, "initial-state_part_in_r²SCAN_eV": -0.62, "final-state_part_in_r²SCAN_eV": -0.17}], "in_r²SCAN": {"bader_charge_without_and_with_the_hole_e": [-1.22, -0.75], "correction_for_the_hole's_images_already_included_eV": 2.79}}, {"line": "Hf 4f7/2", "atom": "Hf6", "which_is": "surface Hf bonded to 6 O and H", "atoms_like_it_with_itself": 1, "bond_lengths_ang": {"O": [2.0, 2.05, 2.12, 2.14, 2.18, 2.25], "H": [2.36]}, "height_over_the_clean_face's_outermost_heavy_atom_ang": -1.7, "doubt": "Its energy was slow to settle, probably as electrons drifted into a level that the hole pulls down. So every functional's value may include some or all of that transfer, and a measured line may be split, or lie higher. ", "binding_energy_eV": {"r²SCAN": 21.5, "HSE06": 21.56, "PBEsol": 21.1}, "shifts": [{"from": "the substrate's own line", "eV": {"r²SCAN": 0.17, "HSE06": 0.25, "PBEsol": 0.13}, "initial-state_part_in_r²SCAN_eV": 0.22, "final-state_part_in_r²SCAN_eV": -0.05}], "in_r²SCAN": {"bader_charge_without_and_with_the_hole_e": [2.64, 2.74], "correction_for_the_hole's_images_already_included_eV": 2.61}}], "agreement_of_the_functionals": {"shifts_whose_sign_they_agree_on": 5, "shifts_whose_sign_they_disagree_on": 0, "other_shifts_within_0.1_eV_of_zero_in_one_or_more": 1, "their_mean_span": "0.09 eV, or 13% of the shifts' mean size"}, "clean_face's_top_atoms'_binding_energies_in_r²SCAN_eV": ["O bonded to H and Hf, 0.0 Å deep: 535.96", "Hf bonded to 7 O, 1.9 Å deep: 21.28", "Hf bonded to 7 O, 2.2 Å deep: 21.59", "O bonded to H and 2 Hf, 0.6 Å deep: 536.22", "O bonded to 3 Hf, 1.3 Å deep: 534.75", "O bonded to 3 Hf, 1.2 Å deep: 535.15", "Hf bonded to 6 O, 1.9 Å deep: 21.52", "O bonded to 4 Hf, 2.8 Å deep: 535.51", "O bonded to 3 Hf, 2.0 Å deep: 534.75", "O bonded to 3 Hf, 1.7 Å deep: 535.11", "O bonded to 3 Hf, 3.2 Å deep: 535.19"], "structure": {"about": "In Å, with z along the outward normal. The atoms with lines are numbered, and the rest of the species and the slab's nearest atoms follow.", "cell_ang": [[11.87, 0.0, 0.0], [-4.945, 11.033, 0.0], [0.0, 0.0, 27.0]], "atoms": ["Ta1 0.00 0.00 0.00", "N2 1.57 -1.86 -0.62", "C3 2.29 2.06 -0.66", "N4 1.49 1.38 0.33", "O5 0.30 0.22 -1.89", "Hf6 -2.81 -1.64 -3.69", "H 1.21 -1.95 -1.57", "C -1.74 -2.67 0.69", "N -1.55 -1.48 -0.12", "C -2.80 -1.19 -0.79", "H -1.93 -3.56 0.07", "H -0.87 -2.86 1.32", "H -2.62 -2.56 1.36", "H -3.64 -1.02 -0.10", "H -3.15 -2.06 -1.40", "H -2.71 -0.29 -1.39", "C 2.99 -1.49 -0.74", "C 1.46 -3.21 -0.03", "H 3.45 -1.47 0.24", "H 3.09 -0.51 -1.21", "H 3.55 -2.25 -1.32", "H 0.48 -3.62 -0.23", "H 1.61 -3.16 1.04", "H 2.21 -3.88 -0.46", "C -1.25 2.70 -0.38", "N -1.44 1.38 0.20", "C -2.70 1.36 0.92", "H -0.36 2.74 -1.01", "H -1.16 3.48 0.39", "H -2.10 2.98 -1.02", "H -2.71 2.11 1.72", "H -2.88 0.38 1.37", "H -3.55 1.59 0.25", "C 1.66 -0.90 2.52", "N 0.37 -0.65 1.91", "C -0.66 -0.75 2.93", "H 2.46 -0.68 1.82", "H 1.76 -1.95 2.85", "H 1.81 -0.28 3.41", "H -0.54 0.03 3.69", "H -1.65 -0.65 2.50", "H -0.61 -1.72 3.45", "C 1.65 2.08 1.59", "H 1.01 1.65 2.36", "H 2.69 2.06 1.94", "H 1.38 3.14 1.48", "H 1.97 3.10 -0.81", "H 3.36 2.09 -0.38", "H 2.19 1.52 -1.61", "H -0.96 -2.19 -1.76", "O -1.82 -2.56 -5.16", "Hf 0.44 0.49 -3.87", "O -1.55 -0.04 -3.95", "O -4.59 -1.59 -4.83", "O -1.11 -2.48 -2.70", "O -3.77 -3.57 -3.36", "O -3.91 0.27 -3.22", "O 1.72 -3.46 -3.18", "O 2.55 0.10 -3.45", "Hf 3.46 2.04 -3.72", "O 2.38 3.93 -3.21", "H -4.63 3.52 -1.51", "O -3.09 3.82 -3.35", "Hf 2.96 -1.91 -3.97", "O 5.75 -3.75 -2.02", "O 4.48 -6.08 -2.66", "H 6.56 -3.81 -1.51", "O -0.65 2.35 -3.77", "H 5.65 2.01 -2.26", "O 4.97 -1.34 -3.78", "O 5.13 1.26 -2.66", "O 4.06 -3.73 -4.02", "O 0.87 -1.46 -4.65"]}, "run_times": ["the ground state of a slab in VASP, in PBEsol and then r²SCAN and then HSE06, with its answer to a field (172 atoms): 4,225 s on 16 vCPUs (AMD EPYC).", "a core hole of a slab in VASP, in PBEsol and then r²SCAN and then HSE06, 6 runs (172 atoms): 2,142 to 3,222 s each on 16 vCPUs (AMD EPYC, Intel Xeon)."]}